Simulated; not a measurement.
{"formula": "Mn2Co3Al", "space_group": "Cmmm", "property": "magnetic ground state among collinear orders", "method": {"name": "r²SCAN", "program": "dft", "known_error": "On metals of V to Ni other than oxides and halides in our tests, it told rightly whether a magnet has a net moment or is an antiferromagnet in 82 of 96, made strong magnets' net moments 14% too large on average, and gave moments to 13 of 22 that have no magnetic order. Its competing phases and elements may have used one too. Put on one zero, their energies agreed within 0.13 meV per atom in nine of ten, but about one magnetic run in fifty ended in another state."}, "notes": ["The moments are spins alone, and a site's is that within a sphere whose radius is about 0.4 of its atom's shortest bond.", "A label such as Co1 counts that element's sites, in the structure's order.", "The polarisation is averaged over about 0.1 eV.", "Moments that are too large can reverse the polarisation's sign, as they do in iron.", "r²SCAN puts the magnetic metals Cr, Fe and Co too low in energy beside many of their compounds, so one that has been made can seem unstable, most of all where that element is among its competing phases.", "In our tests r²SCAN made most magnetic metals' net moments too large, a few by over half. A weak moment can be several times too large, and even a large one may not be real."], "caution": "Some of these results are doubtful; see the notes after them.", "values": {"magnetic_order": "ferromagnetic", "kind_of_order_is_decided_in_this_method": true, "net_moment_μB_per_formula_unit": 8.08, "magnetisation_T": 1.38, "site_moments_μB": {"Mn": 2.95, "Co1": 0.59, "Co2": 1.07, "Al": -0.1}, "spin_polarisation_at_fermi_level_percent": 66, "list_of_orders": [{"order": "parallel spins", "energy_meV_per_magnetic_atom": 0}, {"order": "spins opposed in none of the Co1–Mn pairs at 2.44 Å, 1/3 of the Co2–Mn pairs at 2.45 Å and all of the Co2–Co2 pairs at 2.79 Å (1.2 μB on Co)", "energy_meV_per_magnetic_atom": 65}, {"order": "spins opposed in none of the Co1–Mn pairs at 2.44 Å, 1/3 of the Co2–Mn pairs at 2.45 Å and half of the Co2–Co2 pairs at 2.79 Å (1.2 μB on Co)", "energy_meV_per_magnetic_atom": 86}]}, "structure": {"cell": {"a": 3.992, "b": 11.992, "c": 2.856}, "sites": [["Mn", "4i", 0, 0.3348, 0], ["Co", "2c", 0.5, 0, 0.5], ["Co", "4j", 0, 0.1685, 0.5], ["Al", "2a", 0, 0, 0]], "relaxed_in": "r²SCAN", "starting_structure": "a calculated one from the Alexandria database"}, "ground_state": {"method": "r²SCAN", "program": "dft", "energy_above_hull_meV_per_atom": 36}, "notes_on_the_results": {"notes": ["By their coarse meshes of k-points, the list's energies can be several meV off.", "This is the lowest state found from 27 collinear starts. The list's distances and energies, per Mn or Co atom, are from rougher runs with fewer k-points, on the structure relaxed from parallel spins. With the two compared states relaxed and with the full k-points, the best other state lies 50 meV per Mn or Co atom higher. The list leaves out further states, from +141 up.", "It isn't a half-metal: the minority spin has a gap of 0.98 eV, but the Fermi level lies 0.22 eV below it."]}}